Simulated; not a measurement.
{"fragment": "CF3CO", "formula": "C2OF3", "face": "Ru(0001)", "about": "Part of a network of reactions for the thermal atomic layer deposition of Ru on itself. The slab was cut from the crystal at rev-vdW-DF2's lattice (a = 2.711, c = 4.276 Å), and is 6.4 Å thick, with its lowest 50% of atoms held. In rev-vdW-DF2's tests of this slab with Cl, CO and an adatom, a finer k-mesh than the energies' moved an energy of adsorption by up to 0.01 eV (0.5%), a wider cell (where the site was the same) by 0.01 eV (0.6%), and more held layers by 0.07 eV (3.3%), where the percentages are of those energies' mean size.", "method": "Plane-wave PAW DFT. rev-vdW-DF2 made the structures and vibrations, from starts that learned potentials proposed, and r²SCAN+rVV10, optB88-vdW and RPBE are single points on those structures. optB88-vdW is close kin to rev-vdW-DF2, so their agreement shows little, and RPBE has no dispersion, so it binds large fragments too weakly. A star marks what is adsorbed. Each fragment is alone in its cell on a clean face, where a film that grows is crowded and rough. Energies are electronic, with no zero-point energy unless they say so. The slab is Ru64, with its lowest 32 atoms held, in a cell of 1.02 nm² by 25 Å, with a dipole correction. Its k-mesh is 2×2 shifted for structures and 3×3 shifted for energies, which are extrapolated from a Gaussian smearing of 0.2 eV. Each energy had a search for lower electronic states. rev-vdW-DF2's also tested for a magnet, and the other methods have spin only where it found one. Free molecules and solids were relaxed in rev-vdW-DF2 too, in cells and meshes of their own, and each method has one cutoff for them and the slab. Atoms count as bonded within 1.22 times the sum of their covalent radii plus 0.1 Å, and hollows of different stacking aren't told apart. Wavenumbers are with the slab held still, so by the reduced mass the stretch of a bond to one of its atoms is too low, by up to about half where that atom is much the lighter.", "search": "The learned potential PET-MAD relaxed 112 starts, which were made by docking it at random sites. It then tried 96 changes to the lowest. Another learned potential relaxed 144 more starts. DFT relaxed 5 of the proposed structures.", "known_errors": ["Against 9 binding energies of H, O and small molecules on Ru, Rh and Ir, derived from measurements, the mean absolute error was 0.33 eV (29% of the mean size) in rev-vdW-DF2, 0.49 (43%) in r²SCAN+rVV10, 0.33 (29%) in optB88-vdW and 0.29 (25%) in RPBE. In rev-vdW-DF2, all of them were too strong. RPBE's error is mostly that of NH₃ and two alkanes, which it binds too weakly or not at all. In rev-vdW-DF2, 7 differences between them of over 0.2 eV (0.61 on average) were 25% off, and 100% had the right sign. So rev-vdW-DF2 missed our pass mark (0.2 eV and 25%, with differences under 50% off and 85% right in sign). Trends between faces are barely tested. No measured case had a halogen, a precursor or a large ligand, or was on Mo or a compound.", "A random 75 early fragments were searched again, about three times as hard and from another seed. In rev-vdW-DF2 that found a state over 0.1 eV lower (3% of a mean formation energy) in 6 of them, by at most 0.8 eV. The larger ones among them had had about 50 to 65 starts on PET-MAD, where later ones have 112."], "formation_energy_eV": {"reaction": "H2O(g) + 2 CH4(g) + 3 HF(g) → CF3CO* + 6.5 H2(g)", "rev-vdW-DF2": 3.48, "r²SCAN+rVV10": 3.62, "optB88-vdW": 3.35, "RPBE": 5.0, "range": "1.65 eV, 43% of their mean size (0.27 eV without RPBE)", "signs": "agree"}, "in_rev-vdW-DF2": {"bonded": "O to 1 Ru; C to 2 Ru", "bonds_to_the_slab_Å": {"O1–Ru(s)": [2.04], "C2–Ru(s)": [2.11, 2.13]}, "own_bonds_Å": {"O1–C2": 1.33, "C2–C3": 1.53, "C3–F4": 1.38, "C3–F5": 1.35, "C3–F6": 1.35}, "bader_charge_e": -0.76, "bader_charges_e": {"O1": -0.96, "C2": 0.37, "C3": 1.72, "F4": -0.64, "F5": -0.62, "F6": -0.62}, "work_function_eV": {"clean": 5.3, "with_it": 5.65}, "d_band_centre_of_the_bonded_atoms_when_clean_eV": -1.46, "largest_move_of_a_slab_atom_Å": 0.07, "wavenumbers_cm-1": "39 60 70 121 153 180 225 385 418 470 541 544 680 863 1018 1088 1117 1162", "poses_and_their_eV_above_it_on_the_structures_mesh": [["O to 1 Ru; C to 2 Ru", 0.0], ["O to 2 Ru; C to 2 Ru", 0.01], ["O to 1 Ru; C to 1 Ru", 0.12]], "structure_Å": "O1 0.00 0.00 1.93; C2 0.03 -1.30 1.64; C3 0.02 -2.16 2.90; F4 0.04 -3.51 2.58; F5 1.10 -1.94 3.67; F6 -1.08 -1.95 3.65; Ru(s) 0.02 0.79 0.05; Ru(s) -1.35 -1.63 0.05; Ru(s) 1.38 -1.63 0.05"}, "run_times": ["a search for a fragment's poses with the learned potential PET-MAD (70 atoms): 446 s on 16 vCPUs (AMD EPYC).", "relaxations with a learned potential, and not DFT (70 atoms): 23 s on one shared H100.", "rev-vdW-DF2 relaxation of a slab, 6 runs (64 to 70 atoms): 29 to 302 s each on 16 vCPUs (AMD EPYC, Intel Xeon).", "rev-vdW-DF2 single point on a slab, with a search for lower electronic states, 4 runs (64 to 70 atoms): 18 to 322 s each on 16 vCPUs (AMD EPYC).", "r²SCAN+rVV10 single point on a slab, with a search for lower electronic states, 2 runs (64 to 70 atoms): 115 to 151 s each on 16 vCPUs (AMD EPYC).", "optB88-vdW single point on a slab, with a search for lower electronic states, 2 runs (64 to 70 atoms): 35 to 73 s each on 16 vCPUs (AMD EPYC).", "RPBE single point on a slab, with a search for lower electronic states, 2 runs (64 to 70 atoms): 31 to 122 s each on 16 vCPUs (AMD EPYC, Intel Xeon).", "rev-vdW-DF2 force constants of an adsorbate by finite differences in the DFT code (70 atoms): 1,124 s on 16 vCPUs (Intel Xeon)."]}